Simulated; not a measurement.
{"formula": "La6RhO12", "space_group": "R-3", "property": "magnetic ordering temperature, exchange couplings and magnons", "method": {"name": "r²SCAN fit to collinear orders' energies, with a classical Monte Carlo", "program": "The DFT code and UppASD 6.0.2", "known_error": "On insulators in our tests, it came within a quarter of the measured ordering temperature for 8 of 17, and was mostly too high."}, "notes": ["These values belong to the calculated collinear order, which may well not be the real one, and another order would have others.", "The couplings are from the energies of collinear orders, with the relaxed crystal held. 6 runs were made, in cells of up to 38 atoms. The k-meshes have 36 to 50 points.", "The Curie–Weiss temperature is much rougher than an ordering temperature, and can have the wrong sign where couplings compete.", "A coupling's neighbours are the number of such pairs that an atom of its first site has, on average.", "With the same couplings, quantum spins S would have mean-field and Curie–Weiss temperatures (S + 1)/S times as large as these classical ones.", "The remaining notes are on the crystal's structure and ground state.", "r²SCAN can choose the wrong magnetic order, or give one to a crystal that really has none."], "caution": "Some of these results are doubtful; see the notes after them.", "values": {"curie_temperature_K": 4.4, "mean_field_temperature_K": 6.7, "curie_weiss_temperature_K": 6.7, "model_keeps_the_order": true, "magnon_bandwidth_meV": 2.7, "spin_wave_stiffness_meV_Å2": 6.6, "exchange_stiffness_pJ_per_m": 0.03, "mean_spins_with_what_they_induce_μB": {"Rh": 3.0}, "chief_couplings": [{"pair": "Rh–Rh", "distance_Å": 6.8, "neighbours": 6, "J_meV": 0.34}, {"pair": "Rh–Rh", "distance_Å": 8.9, "neighbours": 6, "J_meV": -0.05}]}, "structure": {"cell": {"a": 10.286, "c": 9.934}, "sites": [["La", "18f", 0.0486, 0.2566, 0.6489], ["Rh", "3a", 0, 0, 0], ["O", "18f", 0.0381, 0.2281, 0.4052], ["O", "18f", 0.0428, 0.178, 0.894]], "relaxed_in": "r²SCAN", "starting_structure": "a calculated one from the Alexandria database"}, "ground_state": {"method": "r²SCAN", "program": "dft", "energy_above_hull_meV_per_atom": 45, "magnetic_order": "ferromagnetic", "kind_of_order_is_decided_in_this_method": false}, "notes_on_the_results": {"notes": ["They are fitted to E = −Σ J e·e over pairs of unit vectors, so a positive J favours parallel spins. There are 2 couplings, out to 8.9 Å, which take in those of longer bonds. The fit misses the energies by 0.05 meV per spin, where those energies span 2.1 meV per spin. So large a misfit could hide weak couplings that matter, so the results are rough.", "All of one atom's couplings add up to: Rh +1.73 meV.", "In the model this order is stable against every small turn, so no spiral, canting or other order lies lower.", "The magnons are from linear spin-wave theory without anisotropy. Their stiffness is the geometric mean of three principal values that run from 2.8 to 10 meV Å².", "The remaining notes are on the crystal's structure and ground state.", "The magnetic order is undecided, since the lowest states are too close to rank with confidence.", "The gap depends on the order: in r²SCAN and on the same k-points, another state, with opposed spins and no net moment, has a gap that is 0.06 eV wider.", "Without a U, the gap in r²SCAN of a compound with moments on an open d shell can be several times too narrow.", "The ground state leaves out spin–orbit coupling, which is strong on Rh, and can change or remove the moments, and with them the order and any gap."]}, "run_times": {"this_property": ["r²SCAN single point, 6 runs (38 atoms, spin-polarised): from 18 s (50 k-points) to 42 s (36 k-points) on 16 vCPUs (AMD EPYC), summing to 2.8 min.", "UppASD, classical Heisenberg Monte Carlo temperature scan with the model's ground state and spin waves (1 spin and 6 couplings per cell, supercells of some thousands of spins): 30 s on 16 vCPUs (AMD EPYC).", "Together these used 52 vCPU-minutes."]}}